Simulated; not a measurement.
{"formula": "Y6SbS4", "space_group": "Cmcm", "property": "Mössbauer parameters", "of": {"nucleus": "121Sb"}, "method": {"name": "r²SCAN", "program": "dft", "known_error": "In our tests its isomer shifts missed 16 measured ones by 0.5 mm/s on average, and its quadrupole couplings missed 83 measured ones of various elements, three of them Sb's, by 10% in the median."}, "notes": ["The parameters are for atoms at rest. Velocities are for the γ ray of 37.13 keV. The coupling is eQVzz, for the ground level's tabulated quadrupole moment Q of −543 mb (Stone, IAEA, INDC(NDS)-0833, 2021).", "The isomer shift is against InSb, from the density at the nucleus by a straight line that is fitted to the measured shifts of 16 sites. In our tests that line put InSb itself at +0.47 mm/s, and not at zero. How well it ranks similar crystals hasn't been tested.", "Spin–orbit coupling is left out, which can move the gradients at and beside Sb. In our tests it moved some heavy elements' by next to nothing, and Bi's in Bi₂Se₃ by over half."], "values": {"sites": {"Sb": {"isomer_shift_mm_per_s": 1.67, "quadrupole_coupling_mm_per_s": 6.17, "Vzz_1e21_V_per_m2": -14.1, "asymmetry": 0.68, "Vzz_axis": "along a"}}}, "structure": {"cell": {"a": 3.996, "b": 12.855, "c": 19.992}, "sites": [["Y", "4a", 0, 0, 0], ["Y", "4c", 0, 0.1557, 0.25], ["Y", "8f", 0, 0.2703, 0.5903], ["Y", "8f", 0, 0.4561, 0.1595], ["Sb", "4c", 0, 0.8338, 0.25], ["S", "8f", 0, 0.0909, 0.1221], ["S", "8f", 0, 0.3601, 0.0374]], "relaxed_in": "r²SCAN", "starting_structure": "a calculated one from the Alexandria database"}, "ground_state": {"method": "r²SCAN", "program": "dft", "energy_above_hull_meV_per_atom": 8, "magnetic_order": "none"}, "notes_on_the_results": {"notes": ["By Löwdin's projections, Sb's valence shell holds 1.48 s and 3.88 p electrons, of which the p orbital along the axis of Vzz holds 1.33 electrons, and the two across it 1.28 each on average. These counts move charge from anions to cations, so they compare only between sites with like neighbours, and to about 0.03 electron. In our tests an imbalance of under 0.2 electron followed the gradient poorly. In a few test crystals an s electron was worth about −19 mm/s of shift, and a p electron +1."]}, "run_times": {"this_property": ["r²SCAN single point with electric field gradients, 2 runs (22 atoms): 26 s (216 k-points) and 31 s (384 k-points) on 16 vCPUs (AMD EPYC).", "r²SCAN single point (22 atoms, 216 k-points): 31 s on 16 vCPUs (AMD EPYC).", "Together these used 23 vCPU-minutes."]}}